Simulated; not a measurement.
{"formula": "Tl5AgI4Br2", "space_group": "Amm2", "property": "relaxed structure and formation energy", "method": {"name": "r²SCAN+rVV10", "program": "our DFT code"}, "notes": ["The values with spin–orbit coupling rest on a further run, with no atom moved. All the others leave it out. In our tests on six compounds, our DFT code and VASP differed by 0.01 eV per atom on average in the coupling's effect on the formation energy.", "The hull is built from a list of measured and predicted phases of these elements, in the same method. Most of those were relaxed by a learned potential and then loosely by DFT, which in a few left the potential's cell as it was.", "In our tests the cohesive energies of 22 transition metals missed by 0.4 eV per atom on average, and a compound carries its elements' errors in proportion.", "Without spin–orbit coupling, which lowers free atoms of Tl, Pb, Bi and Po, the cohesive energy is too high.", "A label such as Tl1 counts that element's sites, in the structure's order.", "The formation energy is relative to hcp Tl, fcc Ag, solid I₂ and solid Br₂.", "Our list of phases has no other structure of this formula, so none was compared.", "r²SCAN+rVV10 puts Cu's and Ag's filled d levels too high, so such a compound's gap is typically 1 to 2 eV too narrow, and can close.", "With spin–orbit coupling a gap in r²SCAN+rVV10 is usually too narrow, so it needn't be nearer the real one than the gap without."], "caution": "Some of these results are doubtful; see the notes after them.", "structure": {"cell": {"a": 10.238, "b": 11.515, "c": 8.29}, "sites": [["Tl", "2a", 0, 0, 0], ["Tl", "8f", 0.2458, 0.2193, 0.5068], ["Ag", "2b", 0.5, 0, 1.0054], ["I", "4c", 0.2827, 0, 0.7943], ["I", "4e", 0.5, 0.1817, 0.2366], ["Br", "4d", 0, 0.2119, 0.25]], "relaxed_in": "r²SCAN+rVV10", "before_relaxation": {"source": "a calculated one from the Alexandria database", "space_group": "Amm2", "cell": {"a": 9.83, "b": 13.05, "c": 8.421}, "sites": [["Tl", "2a", 0, 0, 0], ["Tl", "8f", 0.2467, 0.2024, 0.4904], ["Ag", "2b", 0.5, 0, 0.9693], ["I", "4c", 0.2734, 0, 0.7532], ["I", "4e", 0.5, 0.1686, 0.189], ["Br", "4d", 0, 0.2063, 0.2147]]}}, "values": {"formation_energy_eV_per_atom": -0.639, "energy_above_hull_meV_per_atom": 94, "cohesive_energy_eV_per_atom": 2.62, "band_gap_eV": 1.94, "gap_is_direct": true, "least_direct_gap_eV": 1.94, "density_g_per_cm3": 6.11, "volume_Å3_per_atom": 40.72, "magnetic_order": "none", "formation_energy_with_spin_orbit_eV_per_atom": -0.568, "band_gap_with_spin_orbit_eV": 1.53, "least_direct_gap_with_spin_orbit_eV": 1.53, "dimensions_of_bonding": 3, "is_polar": true, "nearest_neighbours_Å": {"Ag–I": 2.83, "Tl–Br": 3.2}, "neighbours": {"Tl1": "2 Br at 3.20 Å and 2 I at 3.36 Å [TlBr₂I₂ tetrahedron, angles 99 to 119°]", "Tl2": "2 Br at 3.30 and 3.32 Å and 4 I at 3.42 to 3.70 Å", "Ag": "4 I (2 at 2.83 and 2 at 2.84 Å) [AgI₄ tetrahedron, angles 95 to 115°]", "I1": "1 Ag at 2.83 Å and 5 Tl (1 at 3.36, 2 at 3.49 and 2 at 3.70 Å)", "I2": "1 Ag at 2.84 Å and 4 Tl (2 at 3.42 and 2 at 3.46 Å)", "Br": "5 Tl (1 at 3.20, 2 at 3.30 and 2 at 3.32 Å)"}, "lowest_mixture_of_other_formulas": [{"formula": "Tl2AgI3", "space_group": "R-3", "share_of_atoms": 0.5, "formation_energy_eV_per_atom": -0.59, "structure_is_from": "the Materials Project"}, {"formula": "TlBr", "space_group": "Pm-3m", "share_of_atoms": 0.333, "formation_energy_eV_per_atom": -0.954, "structure_is_from": "the Materials Project"}, {"formula": "TlI", "space_group": "Cmcm", "share_of_atoms": 0.167, "formation_energy_eV_per_atom": -0.724, "structure_is_from": "the Materials Project"}], "energy_above_that_mixture_meV_per_atom": 94}, "notes_on_the_results": {"notes": ["DFT reaches this structure both by itself and after a learned potential has taken the relaxation's first steps. No distortion of lower symmetry was looked for, except any that an order of spins or orbitals brings, so the crystal may be unstable against one.", "The crystal's relaxation moved far from the starting structure.", "Through its 2 I and 2 Br, Tl1 shares edges with 4 Tl, and corners with 8 Tl (Tl–I/Br–Tl 105 to 116°) and 2 Ag. Through its 4 I and 2 Br, Tl2 shares faces with 2 Tl, edges with 3 Tl and 1 Ag, and corners with 10 Tl (Tl–I/Br–Tl 93 to 165°) and 2 Ag. Through its 4 I, Ag shares edges with 4 Tl, and corners with 10 Tl.", "No moments survive from a start with parallel spins.", "The band gap is direct, at the zone-boundary point k = (0, 1, 0). Here k is in the reciprocal axes of the conventional cell."], "on_the_method": {"known_error": "On compounds with a large volume per atom in our tests, it missed measured formation enthalpies by 0.06 eV per atom and volumes by 1.7% on average. Its competing phases and elements may have used any of our builds. Put on one zero, their energies agreed within 0.13 meV per atom in nine of ten, but about one magnetic run in fifty ended in another state."}}, "run_times": {"relaxation_and_ground_state": ["The learned potential PET-MAD, first guess at the structure, which DFT may not use (12 atoms): 17 s on 4 vCPUs (AMD EPYC).", "Our DFT code, r²SCAN+rVV10 single point, 3 runs (12 atoms): from 20 s (16 k-points) to 46 s (3×3×3 k-mesh, spin-polarised) on 4 vCPUs (Intel Xeon), summing to 1.9 min.", "Our DFT code, r²SCAN+rVV10 relaxation, 2 runs (12 atoms): 31 s (24 k-points, 9 steps) and 32 s (96 k-points, 2 steps) on 16 vCPUs (Intel Xeon).", "Our DFT code, r²SCAN+rVV10 relaxation, 2 runs (12 atoms, 16 k-points): 24 s (2 steps) and 51 s (6 steps) on 4 vCPUs (Intel Xeon).", "Our DFT code, r²SCAN+rVV10 single point with band energies (12 atoms, 24 k-points, bands at 45 k-points): 18 s on 16 vCPUs (Intel Xeon).", "Our DFT code, r²SCAN+rVV10 single point with band energies (12 atoms, 24 k-points, bands at 14 k-points): 46 s on 4 vCPUs (Intel Xeon).", "Our DFT code, r²SCAN+rVV10+SOC single point with band energies, 2 runs (12 atoms, 16 k-points): 37 s (bands at 10 k-points) and 40 s (with a search for the band edges over many further k-points) on 16 vCPUs (Intel Xeon).", "Together these used 59 vCPU-minutes."]}}